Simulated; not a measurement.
{"material": "amorphous Mg₂Y₂O₅ on 4H-SiC", "family": "amorphous insulators on GaN and silicon carbide", "design": {"channel": "4H-SiC", "host": "Y", "guest": "Mg", "share": 0.5, "nitrogen": 0}, "what": "one periodic stack of amorphous Mg₂Y₂O₅ and 4H-SiC(0001), with two interfaces", "formula": "Mg22Y22C120H24O67Si120", "method": "Quenched from the melt with the learned potential PET-MAD, and partly relaxed in r²SCAN with the channel's inner planes held. The barriers use this stack's line-up, HSE06 edges for the channel, and dielectric-dependent PBE0 edges for the vibrating glass. The channel is two mirrored halves, whose backs are capped with hydrogen and face each other across a gap.", "check_against_measurements": {"summary": "Barriers for holes were compared with 18 photoemission values from three groups, mostly of simple oxides on GaN. A change of insulator within one group's values was 0.63 eV off, against 1.03 eV for predicting no change, but among the metal oxides alone it was hardly better than predicting no change. Barriers for electrons failed the same check (1.6 eV off, no better than no change), and oxynitrides, the interface's own dipole and the other properties are unchecked.", "properties": {"barrier for holes": {"bar": "missed, with an error in a change of 0.63 eV, where 0.5 was allowed and predicting no change gives 1.03", "least_change_taken_as_resolved": "0.65 eV"}}, "failed": {"barrier for electrons": "an error in a change of 1.63 eV, against a bar of 0.50 and 1.60 for predicting no change"}}, "known_limit": "Against 12 measured cases on GaN and SiC, ten of this method's conduction edges were within about 0.8 eV, as often high as low. MgO's was about 3 eV too low, and that of an oxide of Al and Ti 1.5 eV too high. So a change in the barrier for electrons between insulators was no better than predicting none.", "caveats": ["By our own rule, a cell is partly crystallised if its cations' strongest Bragg peak is over half a perfect crystal's. Glassy ones have 0.15 to 0.4 of it, and some lie between.", "The hybrid's gaps of these glasses can miss those of real films by about 2 eV either way. Silica's is 9.9 eV against a measured 8.9 (Afanas'ev and Stesmans, 2000), and MgO's barriers on GaN are 2.3 eV for holes and 0.1 for electrons, against a measured 1.2 and 2.8 (Supardan and colleagues, 2019)."], "quench_ps": 13.8, "partly_crystallised": false, "strongest_bragg_peak_of_the_cations": 0.372, "barriers_ev": {"electrons": -0.117, "holes": 2.641}, "r2scan_gap_at_one_k_point_ev": 2.458, "largest_force_left_ev_angstrom": 0.015, "structure_from_learned_potential": {"lattice_angstrom": [[9.228, 5.328, 0.0], [-9.228, 5.328, 0.0], [0.0, 0.0, 44.286]], "sites_fractional": [["Si", 0.0005, 0.5011, 0.6198], ["Si", 0.1718, 0.8338, 0.6193], ["Si", 0.0034, 0.9986, 0.6185], ["Si", 0.1692, 0.3318, 0.6188], ["Si", 0.3353, 0.6638, 0.6195], ["Si", 0.3354, 0.1671, 0.6191], ["Si", 0.5019, 0.4976, 0.6186], ["Si", 0.6683, 0.834, 0.6185], ["Si", 0.5014, 0.9999, 0.6194], ["Si", 0.6688, 0.3341, 0.6198], ["Si", 0.8368, 0.6664, 0.6191], ["Si", 0.8334, 0.1659, 0.6191], ["C", 0.169, 0.6658, 0.6054], ["C", 0.3363, 0.0009, 0.6048], ["C", 0.1683, 0.1656, 0.6046], ["C", 0.3353, 0.4982, 0.6047], ["C", 0.5012, 0.8331, 0.6051], ["C", 0.5022, 0.3325, 0.6047], ["C", 0.6689, 0.6667, 0.6053], ["C", 0.8357, 0.0001, 0.6049], ["C", 0.6678, 0.1669, 0.6052], ["C", 0.8341, 0.4999, 0.6049], ["C", 0.0027, 0.832, 0.6049], ["C", 0.0014, 0.3332, 0.6056], ["Si", 0.1669, 0.6664, 0.5624], ["Si", 0.3339, 0.0002, 0.5621], ["Si", 0.167, 0.1665, 0.5619], ["Si", 0.3335, 0.4996, 0.562], ["Si", 0.4999, 0.8333, 0.5622], ["Si", 0.5003, 0.333, 0.5621], ["Si", 0.667, 0.6666, 0.5621], ["Si", 0.8337, 0.0002, 0.562], ["Si", 0.6666, 0.1668, 0.5622], ["Si", 0.8333, 0.5, 0.5622], ["Si", 0.0004, 0.8329, 0.5621], ["Si", 0.0002, 0.3334, 0.5624], ["C", 0.1667, 0.5, 0.5479], ["C", 0.3333, 0.8333, 0.5479], ["C", 0.1667, 1.0, 0.5479], ["C", 0.3333, 0.3333, 0.5479], ["C", 0.5, 0.6667, 0.5479], ["C", 0.5, 0.1667, 0.5479], ["C", 0.6667, 0.5, 0.5479], ["C", 0.8333, 0.8333, 0.5479], ["C", 0.6667, 1.0, 0.5479], ["C", 0.8333, 0.3333, 0.5479], ["C", 0.0, 0.6667, 0.5479], ["C", 0.0, 0.1667, 0.5479], ["Si", 0.1667, 0.5, 0.5051], ["Si", 0.3333, 0.8333, 0.5051], ["Si", 0.1667, 1.0, 0.5051], ["Si", 0.3333, 0.3333, 0.5051], ["Si", 0.5, 0.6667, 0.5051], ["Si", 0.5, 0.1667, 0.5051], ["Si", 0.6667, 0.5, 0.5051], ["Si", 0.8333, 0.8333, 0.5051], ["Si", 0.6667, 1.0, 0.5051], ["Si", 0.8333, 0.3333, 0.5051], ["Si", 0.0, 0.6667, 0.5051], ["Si", 0.0, 0.1667, 0.5051], ["C", 0.1667, 0.6667, 0.4909], ["C", 0.3333, 0.0, 0.4909], ["C", 0.1667, 0.1667, 0.4909], ["C", 0.3333, 0.5, 0.4909], ["C", 0.5, 0.8333, 0.4909], ["C", 0.5, 0.3333, 0.4909], ["C", 0.6667, 0.6667, 0.4909], ["C", 0.8333, 0.0, 0.4909], ["C", 0.6667, 0.1667, 0.4909], ["C", 0.8333, 0.5, 0.4909], ["C", 0.0, 0.8333, 0.4909], ["C", 0.0, 0.3333, 0.4909], ["Si", 0.1667, 0.6667, 0.4482], ["Si", 0.3333, 0.0, 0.4482], ["Si", 0.1667, 0.1667, 0.4482], ["Si", 0.3333, 0.5, 0.4482], ["Si", 0.5, 0.8333, 0.4482], ["Si", 0.5, 0.3333, 0.4482], ["Si", 0.6667, 0.6667, 0.4482], ["Si", 0.8333, 0.0, 0.4482], ["Si", 0.6667, 0.1667, 0.4482], ["Si", 0.8333, 0.5, 0.4482], ["Si", 0.0, 0.8333, 0.4482], ["Si", 0.0, 0.3333, 0.4482], ["C", 1.0, 0.5, 0.4342], ["C", 0.1667, 0.8333, 0.4342], ["C", 0.0, 0.0, 0.4342], ["C", 0.1667, 0.3333, 0.4342], ["C", 0.3333, 0.6667, 0.4342], ["C", 0.3333, 0.1667, 0.4342], ["C", 0.5, 0.5, 0.4342], ["C", 0.6667, 0.8333, 0.4342], ["C", 0.5, 1.0, 0.4342], ["C", 0.6667, 0.3333, 0.4342], ["C", 0.8333, 0.6667, 0.4342], ["C", 0.8333, 0.1667, 0.4342], ["Si", 1.0, 0.5, 0.3914], ["Si", 0.1667, 0.8333, 0.3914], ["Si", 0.0, 0.0, 0.3914], ["Si", 0.1667, 0.3333, 0.3914], ["Si", 0.3333, 0.6667, 0.3914], ["Si", 0.3333, 0.1667, 0.3914], ["Si", 0.5, 0.5, 0.3914], ["Si", 0.6667, 0.8333, 0.3914], ["Si", 0.5, 1.0, 0.3914], ["Si", 0.6667, 0.3333, 0.3914], ["Si", 0.8333, 0.6667, 0.3914], ["Si", 0.8333, 0.1667, 0.3914], ["C", 0.1667, 0.6667, 0.3771], ["C", 0.3333, 0.0, 0.3771], ["C", 0.1667, 0.1667, 0.3771], ["C", 0.3333, 0.5, 0.3771], ["C", 0.5, 0.8333, 0.3771], ["C", 0.5, 0.3333, 0.3771], ["C", 0.6667, 0.6667, 0.3771], ["C", 0.8333, 0.0, 0.3771], ["C", 0.6667, 0.1667, 0.3771], ["C", 0.8333, 0.5, 0.3771], ["C", 0.0, 0.8333, 0.3771], ["C", 0.0, 0.3333, 0.3771], ["H", 0.1667, 0.6667, 0.353], ["H", 0.3333, 0.0, 0.353], ["H", 0.1667, 0.1667, 0.353], ["H", 0.3333, 0.5, 0.353], ["H", 0.5, 0.8333, 0.353], ["H", 0.5, 0.3333, 0.353], ["H", 0.6667, 0.6667, 0.353], ["H", 0.8333, 0.0, 0.353], ["H", 0.6667, 0.1667, 0.353], ["H", 0.8333, 0.5, 0.353], ["H", 0.0, 0.8333, 0.353], ["H", 0.0, 0.3333, 0.353], ["Si", 0.9957, 0.5028, 0.0004], ["Si", 0.1671, 0.8402, 0.9991], ["Si", 0.9982, 0.0027, 0.9991], ["Si", 0.1642, 0.3388, 0.9984], ["Si", 0.3331, 0.6731, 0.9995], ["Si", 0.3354, 0.1749, 0.9974], ["Si", 0.4971, 0.5079, 0.0011], ["Si", 0.6685, 0.8377, 0.9995], ["Si", 0.503, 0.0058, 0.999], ["Si", 0.6651, 0.3368, 0.0011], ["Si", 0.8307, 0.6672, 0.0007], ["Si", 0.8344, 0.1684, 0.0009], ["C", 0.1661, 0.672, 0.0134], ["C", 0.3347, 0.0063, 0.0127], ["C", 0.1664, 0.1709, 0.0123], ["C", 0.3291, 0.5044, 0.014], ["C", 0.5007, 0.8374, 0.0134], ["C", 0.4982, 0.3387, 0.0138], ["C", 0.6661, 0.6707, 0.0147], ["C", 0.8337, 0.0017, 0.0145], ["C", 0.6673, 0.17, 0.0143], ["C", 0.8312, 0.502, 0.015], ["C", 0.9998, 0.8368, 0.0137], ["C", 0.9995, 0.3372, 0.0143], ["Si", 0.1668, 0.6678, 0.0565], ["Si", 0.3335, 0.0013, 0.0561], ["Si", 0.1667, 0.1674, 0.056], ["Si", 0.3321, 0.5006, 0.0567], ["Si", 0.5001, 0.8339, 0.0565], ["Si", 0.4992, 0.3339, 0.0567], ["Si", 0.6667, 0.6675, 0.057], ["Si", 0.8335, 0.9999, 0.0569], ["Si", 0.6667, 0.167, 0.0569], ["Si", 0.833, 0.5002, 0.0572], ["Si", 0.0002, 0.8342, 0.0566], ["Si", 0.0002, 0.334, 0.0568], ["C", 0.1667, 0.5, 0.0709], ["C", 0.3333, 0.8333, 0.0709], ["C", 0.1667, 1.0, 0.0709], ["C", 0.3333, 0.3333, 0.0709], ["C", 0.5, 0.6667, 0.0709], ["C", 0.5, 0.1667, 0.0709], ["C", 0.6667, 0.5, 0.0709], ["C", 0.8333, 0.8333, 0.0709], ["C", 0.6667, 1.0, 0.0709], ["C", 0.8333, 0.3333, 0.0709], ["C", 0.0, 0.6667, 0.0709], ["C", 0.0, 0.1667, 0.0709], ["Si", 0.1667, 0.5, 0.1137], ["Si", 0.3333, 0.8333, 0.1137], ["Si", 0.1667, 1.0, 0.1137], ["Si", 0.3333, 0.3333, 0.1137], ["Si", 0.5, 0.6667, 0.1137], ["Si", 0.5, 0.1667, 0.1137], ["Si", 0.6667, 0.5, 0.1137], ["Si", 0.8333, 0.8333, 0.1137], ["Si", 0.6667, 1.0, 0.1137], ["Si", 0.8333, 0.3333, 0.1137], ["Si", 0.0, 0.6667, 0.1137], ["Si", 0.0, 0.1667, 0.1137], ["C", 0.1667, 0.6667, 0.128], ["C", 0.3333, 0.0, 0.128], ["C", 0.1667, 0.1667, 0.128], ["C", 0.3333, 0.5, 0.128], ["C", 0.5, 0.8333, 0.128], ["C", 0.5, 0.3333, 0.128], ["C", 0.6667, 0.6667, 0.128], ["C", 0.8333, 0.0, 0.128], ["C", 0.6667, 0.1667, 0.128], ["C", 0.8333, 0.5, 0.128], ["C", 0.0, 0.8333, 0.128], ["C", 0.0, 0.3333, 0.128], ["Si", 0.1667, 0.6667, 0.1706], ["Si", 0.3333, 0.0, 0.1706], ["Si", 0.1667, 0.1667, 0.1706], ["Si", 0.3333, 0.5, 0.1706], ["Si", 0.5, 0.8333, 0.1706], ["Si", 0.5, 0.3333, 0.1706], ["Si", 0.6667, 0.6667, 0.1706], ["Si", 0.8333, 0.0, 0.1706], ["Si", 0.6667, 0.1667, 0.1706], ["Si", 0.8333, 0.5, 0.1706], ["Si", 0.0, 0.8333, 0.1706], ["Si", 0.0, 0.3333, 0.1706], ["C", 1.0, 0.5, 0.1847], ["C", 0.1667, 0.8333, 0.1847], ["C", 0.0, 0.0, 0.1847], ["C", 0.1667, 0.3333, 0.1847], ["C", 0.3333, 0.6667, 0.1847], ["C", 0.3333, 0.1667, 0.1847], ["C", 0.5, 0.5, 0.1847], ["C", 0.6667, 0.8333, 0.1847], ["C", 0.5, 1.0, 0.1847], ["C", 0.6667, 0.3333, 0.1847], ["C", 0.8333, 0.6667, 0.1847], ["C", 0.8333, 0.1667, 0.1847], ["Si", 1.0, 0.5, 0.2274], ["Si", 0.1667, 0.8333, 0.2274], ["Si", 0.0, 0.0, 0.2274], ["Si", 0.1667, 0.3333, 0.2274], ["Si", 0.3333, 0.6667, 0.2274], ["Si", 0.3333, 0.1667, 0.2274], ["Si", 0.5, 0.5, 0.2274], ["Si", 0.6667, 0.8333, 0.2274], ["Si", 0.5, 1.0, 0.2274], ["Si", 0.6667, 0.3333, 0.2274], ["Si", 0.8333, 0.6667, 0.2274], ["Si", 0.8333, 0.1667, 0.2274], ["C", 0.1667, 0.6667, 0.2417], ["C", 0.3333, 0.0, 0.2417], ["C", 0.1667, 0.1667, 0.2417], ["C", 0.3333, 0.5, 0.2417], ["C", 0.5, 0.8333, 0.2417], ["C", 0.5, 0.3333, 0.2417], ["C", 0.6667, 0.6667, 0.2417], ["C", 0.8333, 0.0, 0.2417], ["C", 0.6667, 0.1667, 0.2417], ["C", 0.8333, 0.5, 0.2417], ["C", 0.0, 0.8333, 0.2417], ["C", 0.0, 0.3333, 0.2417], ["H", 0.1667, 0.6667, 0.2658], ["H", 0.3333, 0.0, 0.2658], ["H", 0.1667, 0.1667, 0.2658], ["H", 0.3333, 0.5, 0.2658], ["H", 0.5, 0.8333, 0.2658], ["H", 0.5, 0.3333, 0.2658], ["H", 0.6667, 0.6667, 0.2658], ["H", 0.8333, 0.0, 0.2658], ["H", 0.6667, 0.1667, 0.2658], ["H", 0.8333, 0.5, 0.2658], ["H", 0.0, 0.8333, 0.2658], ["H", 0.0, 0.3333, 0.2658], ["O", 0.8395, 0.6687, 0.657], ["O", 0.8391, 0.1617, 0.9643], ["Mg", 0.5272, 0.0287, 0.7419], ["Y", 0.3488, 0.1746, 0.7398], ["Mg", 0.8431, 0.5117, 0.6852], ["O", 0.052, 0.1094, 0.9008], ["Y", 0.1668, 0.6496, 0.735], ["O", 0.9935, 0.0013, 0.9612], ["Y", 0.0503, 0.9468, 0.8729], ["Mg", 0.51, 0.6913, 0.9393], ["Mg", 0.8193, 0.8105, 0.9397], ["Mg", 0.0179, 0.8291, 0.6791], ["O", 0.6403, 0.5774, 0.8413], ["O", 0.892, 0.9705, 0.7722], ["O", 0.0234, 0.2601, 0.8136], ["O", 0.1725, 0.0035, 0.7076], ["O", 0.3331, 0.5082, 0.8297], ["Mg", 0.7386, 0.3801, 0.7439], ["O", 0.6726, 0.4868, 0.7134], ["O", 0.2375, 0.5495, 0.7711], ["O", 0.9932, 0.5106, 0.9636], ["O", 0.4888, 0.5219, 0.9643], ["O", 0.3702, 0.9152, 0.8509], ["O", 0.1184, 0.6322, 0.9098], ["Y", 0.4686, 0.5876, 0.8707], ["O", 0.1981, 0.4974, 0.7106], ["Y", 0.4901, 0.8228, 0.6891], ["O", 0.9231, 0.2736, 0.9083], ["O", 0.0053, 0.995, 0.6558], ["O", 0.5138, 0.9596, 0.7868], ["O", 0.5121, 0.0116, 0.9621], ["O", 0.6584, 0.3348, 0.9642], ["O", 0.5163, 0.6475, 0.7075], ["O", 0.6695, 0.3364, 0.657], ["Mg", 0.133, 0.4645, 0.8114], ["O", 0.7596, 0.4231, 0.9053], ["O", 0.8295, 0.3425, 0.71], ["Mg", 0.2734, 0.4231, 0.7435], ["O", 0.9914, 0.1446, 0.7074], ["O", 0.8256, 0.1576, 0.6565], ["O", 0.8314, 0.6646, 0.964], ["O", 0.2227, 0.0806, 0.8376], ["O", 0.9335, 0.7793, 0.9086], ["O", 0.574, 0.7875, 0.8374], ["Mg", 0.1668, 0.0312, 0.9379], ["O", 0.5006, 0.9993, 0.6569], ["Y", 0.3521, 0.8781, 0.9279], ["Y", 0.0879, 0.1127, 0.8005], ["O", 0.1662, 0.8483, 0.9612], ["O", 0.1549, 0.3464, 0.9611], ["Y", 0.008, 0.8691, 0.7435], ["O", 0.5074, 0.4957, 0.6561], ["Y", 0.3345, 0.9885, 0.8066], ["O", 0.4441, 0.7536, 0.9005], ["Y", 0.1635, 0.7066, 0.8594], ["O", 0.8573, 0.7016, 0.7777], ["O", 0.6737, 0.8362, 0.6561], ["Mg", 0.6708, 0.6677, 0.6765], ["O", 0.4406, 0.3626, 0.8878], ["O", 0.3395, 0.1855, 0.9599], ["Y", 0.6971, 0.2209, 0.8052], ["O", 0.2977, 0.2994, 0.7751], ["Y", 0.9612, 0.207, 0.8611], ["Mg", 0.6671, 0.174, 0.6839], ["O", 0.2417, 0.9784, 0.9018], ["Y", 0.5381, 0.4022, 0.9335], ["Mg", 0.8444, 0.9966, 0.6778], ["Y", 0.0041, 0.3384, 0.6868], ["Mg", 0.5073, 0.3336, 0.6829], ["Mg", 0.3444, 0.4929, 0.6811], ["O", 0.5365, 0.0786, 0.9019], ["O", 0.3355, 0.1712, 0.6562], ["Mg", 0.9979, 0.1805, 0.9372], ["O", 0.9642, 0.7137, 0.8466], ["O", 0.1794, 0.8438, 0.6559], ["Mg", 0.3306, 0.0048, 0.6804], ["O", 0.628, 0.6371, 0.9108], ["O", 0.9974, 0.6883, 0.7151], ["Y", 0.4176, 0.7199, 0.7983], ["O", 0.6699, 0.0138, 0.7144], ["O", 0.9885, 0.4981, 0.6565], ["O", 0.0473, 0.4704, 0.854], ["O", 0.8239, 0.8375, 0.7112], ["Y", 0.7644, 0.7897, 0.813], ["O", 0.1944, 0.9993, 0.7726], ["O", 0.7435, 0.1467, 0.8483], ["Y", 0.4115, 0.1561, 0.872], ["Mg", 0.8366, 0.0271, 0.7354], ["Y", 0.7758, 0.6008, 0.8802], ["Mg", 0.9932, 0.6738, 0.9399], ["Y", 0.4661, 0.4157, 0.8095], ["O", 0.5559, 0.6297, 0.7827], ["Mg", 0.9513, 0.4502, 0.8931], ["O", 0.334, 0.3285, 0.7092], ["O", 0.1751, 0.3294, 0.6561], ["O", 0.345, 0.6566, 0.6561], ["Y", 0.7138, 0.2118, 0.933], ["Y", 0.6681, 0.6499, 0.7405], ["O", 0.6734, 0.8348, 0.9624], ["Mg", 0.9526, 0.6222, 0.8035], ["O", 0.1824, 0.7156, 0.8079], ["O", 0.4905, 0.1527, 0.706], ["O", 0.8501, 0.4266, 0.7851], ["O", 0.3561, 0.8487, 0.7236], ["Mg", 0.1655, 0.1612, 0.683], ["O", 0.5602, 0.2154, 0.7638], ["O", 0.5141, 0.2309, 0.8256], ["Mg", 0.1548, 0.5167, 0.9428], ["O", 0.9174, 0.9823, 0.8396], ["O", 0.334, 0.6786, 0.9614], ["Y", 0.5728, 0.9477, 0.867]]}, "structure_after_r2scan": {"lattice_angstrom": [[9.228, 5.328, 0.0], [-9.228, 5.328, 0.0], [0.0, 0.0, 44.286]], "sites_fractional": [["Si", 0.9995, 0.4993, 0.6198], ["Si", 0.1702, 0.8318, 0.6191], ["Si", 0.0021, 0.9968, 0.6184], ["Si", 0.1684, 0.33, 0.6188], ["Si", 0.3341, 0.6617, 0.6194], ["Si", 0.3342, 0.1655, 0.6188], ["Si", 0.5008, 0.4956, 0.6186], ["Si", 0.6672, 0.8321, 0.6184], ["Si", 0.5002, 0.9976, 0.6192], ["Si", 0.6677, 0.332, 0.6196], ["Si", 0.8358, 0.6643, 0.6189], ["Si", 0.8323, 0.1638, 0.619], ["C", 0.1681, 0.6641, 0.6054], ["C", 0.3352, 0.9992, 0.6048], ["C", 0.1672, 0.164, 0.6045], ["C", 0.3345, 0.4966, 0.6047], ["C", 0.5002, 0.8312, 0.605], ["C", 0.5013, 0.3309, 0.6047], ["C", 0.668, 0.665, 0.6053], ["C", 0.8347, 0.9984, 0.6049], ["C", 0.6669, 0.1651, 0.6052], ["C", 0.8333, 0.4981, 0.6048], ["C", 0.0016, 0.8305, 0.6048], ["C", 0.0007, 0.3316, 0.6056], ["Si", 0.1668, 0.6661, 0.5625], ["Si", 0.3338, 0.9999, 0.5622], ["Si", 0.1667, 0.1662, 0.562], ["Si", 0.3334, 0.4993, 0.5621], ["Si", 0.4998, 0.833, 0.5622], ["Si", 0.5002, 0.3328, 0.5621], ["Si", 0.6669, 0.6663, 0.5622], ["Si", 0.8336, 0.9998, 0.5621], ["Si", 0.6665, 0.1665, 0.5623], ["Si", 0.8332, 0.4997, 0.5622], ["Si", 0.0002, 0.8326, 0.5621], ["Si", 0.0001, 0.3331, 0.5625], ["C", 0.1667, 0.5, 0.5479], ["C", 0.3333, 0.8333, 0.5479], ["C", 0.1667, 1.0, 0.5479], ["C", 0.3333, 0.3333, 0.5479], ["C", 0.5, 0.6667, 0.5479], ["C", 0.5, 0.1667, 0.5479], ["C", 0.6667, 0.5, 0.5479], ["C", 0.8333, 0.8333, 0.5479], ["C", 0.6667, 1.0, 0.5479], ["C", 0.8333, 0.3333, 0.5479], ["C", 0.0, 0.6667, 0.5479], ["C", 0.0, 0.1667, 0.5479], ["Si", 0.1667, 0.5, 0.5051], ["Si", 0.3333, 0.8333, 0.5051], ["Si", 0.1667, 1.0, 0.5051], ["Si", 0.3333, 0.3333, 0.5051], ["Si", 0.5, 0.6667, 0.5051], ["Si", 0.5, 0.1667, 0.5051], ["Si", 0.6667, 0.5, 0.5051], ["Si", 0.8333, 0.8333, 0.5051], ["Si", 0.6667, 1.0, 0.5051], ["Si", 0.8333, 0.3333, 0.5051], ["Si", 0.0, 0.6667, 0.5051], ["Si", 0.0, 0.1667, 0.5051], ["C", 0.1667, 0.6667, 0.4909], ["C", 0.3333, 0.0, 0.4909], ["C", 0.1667, 0.1667, 0.4909], ["C", 0.3333, 0.5, 0.4909], ["C", 0.5, 0.8333, 0.4909], ["C", 0.5, 0.3333, 0.4909], ["C", 0.6667, 0.6667, 0.4909], ["C", 0.8333, 0.0, 0.4909], ["C", 0.6667, 0.1667, 0.4909], ["C", 0.8333, 0.5, 0.4909], ["C", 0.0, 0.8333, 0.4909], ["C", 0.0, 0.3333, 0.4909], ["Si", 0.1667, 0.6667, 0.4482], ["Si", 0.3333, 0.0, 0.4482], ["Si", 0.1667, 0.1667, 0.4482], ["Si", 0.3333, 0.5, 0.4482], ["Si", 0.5, 0.8333, 0.4482], ["Si", 0.5, 0.3333, 0.4482], ["Si", 0.6667, 0.6667, 0.4482], ["Si", 0.8333, 0.0, 0.4482], ["Si", 0.6667, 0.1667, 0.4482], ["Si", 0.8333, 0.5, 0.4482], ["Si", 0.0, 0.8333, 0.4482], ["Si", 0.0, 0.3333, 0.4482], ["C", 1.0, 0.5, 0.4342], ["C", 0.1667, 0.8333, 0.4342], ["C", 0.0, 0.0, 0.4342], ["C", 0.1667, 0.3333, 0.4342], ["C", 0.3333, 0.6667, 0.4342], ["C", 0.3333, 0.1667, 0.4342], ["C", 0.5, 0.5, 0.4342], ["C", 0.6667, 0.8333, 0.4342], ["C", 0.5, 1.0, 0.4342], ["C", 0.6667, 0.3333, 0.4342], ["C", 0.8333, 0.6667, 0.4342], ["C", 0.8333, 0.1667, 0.4342], ["Si", 1.0, 0.5, 0.3914], ["Si", 0.1667, 0.8333, 0.3914], ["Si", 0.0, 0.0, 0.3914], ["Si", 0.1667, 0.3333, 0.3914], ["Si", 0.3333, 0.6667, 0.3914], ["Si", 0.3333, 0.1667, 0.3914], ["Si", 0.5, 0.5, 0.3914], ["Si", 0.6667, 0.8333, 0.3914], ["Si", 0.5, 1.0, 0.3914], ["Si", 0.6667, 0.3333, 0.3914], ["Si", 0.8333, 0.6667, 0.3914], ["Si", 0.8333, 0.1667, 0.3914], ["C", 0.1667, 0.6667, 0.3771], ["C", 0.3333, 0.0, 0.3771], ["C", 0.1667, 0.1667, 0.3771], ["C", 0.3333, 0.5, 0.3771], ["C", 0.5, 0.8333, 0.3771], ["C", 0.5, 0.3333, 0.3771], ["C", 0.6667, 0.6667, 0.3771], ["C", 0.8333, 0.0, 0.3771], ["C", 0.6667, 0.1667, 0.3771], ["C", 0.8333, 0.5, 0.3771], ["C", 0.0, 0.8333, 0.3771], ["C", 0.0, 0.3333, 0.3771], ["H", 0.1667, 0.6667, 0.353], ["H", 0.3333, 0.0, 0.353], ["H", 0.1667, 0.1667, 0.353], ["H", 0.3333, 0.5, 0.353], ["H", 0.5, 0.8333, 0.353], ["H", 0.5, 0.3333, 0.353], ["H", 0.6667, 0.6667, 0.353], ["H", 0.8333, 0.0, 0.353], ["H", 0.6667, 0.1667, 0.353], ["H", 0.8333, 0.5, 0.353], ["H", 0.0, 0.8333, 0.353], ["H", 0.0, 0.3333, 0.353], ["Si", 0.9949, 0.5003, 0.0006], ["Si", 0.166, 0.8372, 0.9991], ["Si", 0.9973, 0.0003, 0.9993], ["Si", 0.1637, 0.3363, 0.9984], ["Si", 0.3327, 0.6712, 0.9997], ["Si", 0.3342, 0.1722, 0.9975], ["Si", 0.4968, 0.5055, 0.001], ["Si", 0.6677, 0.8358, 0.9994], ["Si", 0.5021, 0.0036, 0.9993], ["Si", 0.6647, 0.335, 0.001], ["Si", 0.8301, 0.6648, 0.0009], ["Si", 0.8338, 0.1666, 0.001], ["C", 0.1655, 0.6698, 0.0134], ["C", 0.3338, 0.0041, 0.0126], ["C", 0.1658, 0.169, 0.0123], ["C", 0.3291, 0.5025, 0.0139], ["C", 0.5004, 0.8358, 0.0134], ["C", 0.4977, 0.3367, 0.0137], ["C", 0.6656, 0.669, 0.0145], ["C", 0.8329, 0.9999, 0.0144], ["C", 0.6667, 0.1685, 0.0143], ["C", 0.8306, 0.5, 0.0151], ["C", 0.9991, 0.8348, 0.0137], ["C", 0.9992, 0.3353, 0.0143], ["Si", 0.1667, 0.6674, 0.0565], ["Si", 0.3333, 0.0008, 0.0561], ["Si", 0.1665, 0.1671, 0.0559], ["Si", 0.332, 0.5002, 0.0567], ["Si", 0.5001, 0.8336, 0.0565], ["Si", 0.4991, 0.3336, 0.0566], ["Si", 0.6665, 0.6672, 0.0569], ["Si", 0.8332, 0.9994, 0.0568], ["Si", 0.6666, 0.1668, 0.0568], ["Si", 0.8328, 0.4997, 0.0572], ["Si", 0.0001, 0.8338, 0.0566], ["Si", 0.0001, 0.3337, 0.0568], ["C", 0.1667, 0.5, 0.0709], ["C", 0.3333, 0.8333, 0.0709], ["C", 0.1667, 1.0, 0.0709], ["C", 0.3333, 0.3333, 0.0709], ["C", 0.5, 0.6667, 0.0709], ["C", 0.5, 0.1667, 0.0709], ["C", 0.6667, 0.5, 0.0709], ["C", 0.8333, 0.8333, 0.0709], ["C", 0.6667, 1.0, 0.0709], ["C", 0.8333, 0.3333, 0.0709], ["C", 0.0, 0.6667, 0.0709], ["C", 0.0, 0.1667, 0.0709], ["Si", 0.1667, 0.5, 0.1137], ["Si", 0.3333, 0.8333, 0.1137], ["Si", 0.1667, 1.0, 0.1137], ["Si", 0.3333, 0.3333, 0.1137], ["Si", 0.5, 0.6667, 0.1137], ["Si", 0.5, 0.1667, 0.1137], ["Si", 0.6667, 0.5, 0.1137], ["Si", 0.8333, 0.8333, 0.1137], ["Si", 0.6667, 1.0, 0.1137], ["Si", 0.8333, 0.3333, 0.1137], ["Si", 0.0, 0.6667, 0.1137], ["Si", 0.0, 0.1667, 0.1137], ["C", 0.1667, 0.6667, 0.128], ["C", 0.3333, 0.0, 0.128], ["C", 0.1667, 0.1667, 0.128], ["C", 0.3333, 0.5, 0.128], ["C", 0.5, 0.8333, 0.128], ["C", 0.5, 0.3333, 0.128], ["C", 0.6667, 0.6667, 0.128], ["C", 0.8333, 0.0, 0.128], ["C", 0.6667, 0.1667, 0.128], ["C", 0.8333, 0.5, 0.128], ["C", 0.0, 0.8333, 0.128], ["C", 0.0, 0.3333, 0.128], ["Si", 0.1667, 0.6667, 0.1706], ["Si", 0.3333, 0.0, 0.1706], ["Si", 0.1667, 0.1667, 0.1706], ["Si", 0.3333, 0.5, 0.1706], ["Si", 0.5, 0.8333, 0.1706], ["Si", 0.5, 0.3333, 0.1706], ["Si", 0.6667, 0.6667, 0.1706], ["Si", 0.8333, 0.0, 0.1706], ["Si", 0.6667, 0.1667, 0.1706], ["Si", 0.8333, 0.5, 0.1706], ["Si", 0.0, 0.8333, 0.1706], ["Si", 0.0, 0.3333, 0.1706], ["C", 1.0, 0.5, 0.1847], ["C", 0.1667, 0.8333, 0.1847], ["C", 0.0, 0.0, 0.1847], ["C", 0.1667, 0.3333, 0.1847], ["C", 0.3333, 0.6667, 0.1847], ["C", 0.3333, 0.1667, 0.1847], ["C", 0.5, 0.5, 0.1847], ["C", 0.6667, 0.8333, 0.1847], ["C", 0.5, 1.0, 0.1847], ["C", 0.6667, 0.3333, 0.1847], ["C", 0.8333, 0.6667, 0.1847], ["C", 0.8333, 0.1667, 0.1847], ["Si", 1.0, 0.5, 0.2274], ["Si", 0.1667, 0.8333, 0.2274], ["Si", 0.0, 0.0, 0.2274], ["Si", 0.1667, 0.3333, 0.2274], ["Si", 0.3333, 0.6667, 0.2274], ["Si", 0.3333, 0.1667, 0.2274], ["Si", 0.5, 0.5, 0.2274], ["Si", 0.6667, 0.8333, 0.2274], ["Si", 0.5, 1.0, 0.2274], ["Si", 0.6667, 0.3333, 0.2274], ["Si", 0.8333, 0.6667, 0.2274], ["Si", 0.8333, 0.1667, 0.2274], ["C", 0.1667, 0.6667, 0.2417], ["C", 0.3333, 0.0, 0.2417], ["C", 0.1667, 0.1667, 0.2417], ["C", 0.3333, 0.5, 0.2417], ["C", 0.5, 0.8333, 0.2417], ["C", 0.5, 0.3333, 0.2417], ["C", 0.6667, 0.6667, 0.2417], ["C", 0.8333, 0.0, 0.2417], ["C", 0.6667, 0.1667, 0.2417], ["C", 0.8333, 0.5, 0.2417], ["C", 0.0, 0.8333, 0.2417], ["C", 0.0, 0.3333, 0.2417], ["H", 0.1667, 0.6667, 0.2658], ["H", 0.3333, 0.0, 0.2658], ["H", 0.1667, 0.1667, 0.2658], ["H", 0.3333, 0.5, 0.2658], ["H", 0.5, 0.8333, 0.2658], ["H", 0.5, 0.3333, 0.2658], ["H", 0.6667, 0.6667, 0.2658], ["H", 0.8333, 0.0, 0.2658], ["H", 0.6667, 0.1667, 0.2658], ["H", 0.8333, 0.5, 0.2658], ["H", 0.0, 0.8333, 0.2658], ["H", 0.0, 0.3333, 0.2658], ["O", 0.8379, 0.6654, 0.6568], ["O", 0.8385, 0.1592, 0.9645], ["Mg", 0.5272, 0.021, 0.7417], ["Y", 0.3465, 0.1645, 0.7396], ["Mg", 0.8406, 0.5059, 0.6847], ["O", 0.0486, 0.098, 0.9012], ["Y", 0.1637, 0.6402, 0.7357], ["O", 0.9923, 0.997, 0.9614], ["Y", 0.0491, 0.935, 0.8733], ["Mg", 0.5083, 0.6843, 0.9396], ["Mg", 0.8184, 0.805, 0.9403], ["Mg", 0.015, 0.8256, 0.6791], ["O", 0.6396, 0.5678, 0.8411], ["O", 0.8887, 0.9588, 0.7721], ["O", 0.0229, 0.2456, 0.8138], ["O", 0.1698, 0.9973, 0.7074], ["O", 0.3323, 0.4971, 0.8294], ["Mg", 0.7387, 0.3744, 0.744], ["O", 0.6697, 0.4801, 0.7134], ["O", 0.2334, 0.5362, 0.7714], ["O", 0.9922, 0.5058, 0.9638], ["O", 0.4883, 0.5167, 0.9641], ["O", 0.3704, 0.9052, 0.8512], ["O", 0.1128, 0.6211, 0.9099], ["Y", 0.4663, 0.5766, 0.8707], ["O", 0.1964, 0.4907, 0.7109], ["Y", 0.4864, 0.8179, 0.6889], ["O", 0.9137, 0.2565, 0.9077], ["O", 0.003, 0.9924, 0.6557], ["O", 0.5141, 0.9515, 0.7869], ["O", 0.5106, 0.0083, 0.9622], ["O", 0.6573, 0.3314, 0.964], ["O", 0.5167, 0.6448, 0.7073], ["O", 0.6677, 0.3328, 0.6569], ["Mg", 0.132, 0.4492, 0.8117], ["O", 0.7559, 0.4124, 0.905], ["O", 0.8281, 0.3376, 0.7097], ["Mg", 0.2653, 0.4088, 0.7435], ["O", 0.9911, 0.1422, 0.7076], ["O", 0.8245, 0.1546, 0.6565], ["O", 0.8302, 0.6599, 0.9642], ["O", 0.2198, 0.0647, 0.8375], ["O", 0.9308, 0.7714, 0.909], ["O", 0.5689, 0.7751, 0.8376], ["Mg", 0.1646, 0.0267, 0.9378], ["O", 0.4987, 0.9954, 0.6567], ["Y", 0.3511, 0.8724, 0.9286], ["Y", 0.0854, 0.0975, 0.8008], ["O", 0.1648, 0.8429, 0.9611], ["O", 0.1542, 0.3426, 0.9609], ["Y", 0.0059, 0.8578, 0.7434], ["O", 0.5064, 0.4926, 0.656], ["Y", 0.3294, 0.9721, 0.8069], ["O", 0.4372, 0.7415, 0.9003], ["Y", 0.1654, 0.6933, 0.8601], ["O", 0.8575, 0.6915, 0.7782], ["O", 0.6718, 0.8334, 0.6561], ["Mg", 0.6699, 0.6651, 0.6762], ["O", 0.438, 0.3529, 0.8875], ["O", 0.3376, 0.1815, 0.9599], ["Y", 0.691, 0.2073, 0.8047], ["O", 0.2938, 0.2875, 0.7751], ["Y", 0.9568, 0.1936, 0.861], ["Mg", 0.6659, 0.1695, 0.6836], ["O", 0.2413, 0.972, 0.9019], ["Y", 0.5321, 0.3922, 0.9338], ["Mg", 0.842, 0.9936, 0.6778], ["Y", 0.003, 0.335, 0.6864], ["Mg", 0.5056, 0.3289, 0.6826], ["Mg", 0.3434, 0.4884, 0.6812], ["O", 0.5341, 0.0678, 0.9019], ["O", 0.3341, 0.1687, 0.656], ["Mg", 0.996, 0.1739, 0.9377], ["O", 0.9657, 0.6993, 0.8478], ["O", 0.176, 0.8405, 0.6558], ["Mg", 0.3288, 0.0028, 0.6791], ["O", 0.6257, 0.6305, 0.9103], ["O", 0.9959, 0.6801, 0.715], ["Y", 0.4153, 0.7088, 0.798], ["O", 0.6705, 0.0076, 0.7141], ["O", 0.9872, 0.4948, 0.6564], ["O", 0.0483, 0.457, 0.8545], ["O", 0.8252, 0.8317, 0.7107], ["Y", 0.76, 0.7779, 0.8127], ["O", 0.1927, 0.9872, 0.7724], ["O", 0.7394, 0.1333, 0.8476], ["Y", 0.4116, 0.1455, 0.8717], ["Mg", 0.8378, 0.0211, 0.7353], ["Y", 0.7739, 0.5917, 0.8805], ["Mg", 0.9907, 0.6669, 0.9403], ["Y", 0.4629, 0.4047, 0.8094], ["O", 0.5553, 0.62, 0.7826], ["Mg", 0.9474, 0.4367, 0.8933], ["O", 0.3331, 0.3221, 0.7094], ["O", 0.1742, 0.3264, 0.6561], ["O", 0.3434, 0.6529, 0.6561], ["Y", 0.7095, 0.2031, 0.9337], ["Y", 0.6663, 0.6439, 0.7398], ["O", 0.6717, 0.831, 0.9622], ["Mg", 0.9508, 0.6101, 0.8042], ["O", 0.1834, 0.7076, 0.8082], ["O", 0.488, 0.1448, 0.7056], ["O", 0.8485, 0.4149, 0.7854], ["O", 0.3554, 0.8376, 0.7253], ["Mg", 0.1638, 0.1569, 0.6828], ["O", 0.5602, 0.2082, 0.7632], ["O", 0.5111, 0.221, 0.8255], ["Mg", 0.1547, 0.5135, 0.9435], ["O", 0.9143, 0.9676, 0.8399], ["O", 0.3335, 0.6762, 0.9615], ["Y", 0.5719, 0.9366, 0.8675]]}, "definitions": "The barrier for holes is the channel's valence edge less the insulator's, and that for electrons is the insulator's conduction edge less the channel's. By our own rule, the glass's valence edge passes over one filled level for every 20 anions, which in oxides usually puts it 0.2 to 0.7 eV under the highest, and with nitrogen can put it further. Its conduction edge passes over up to as many empty levels that are spread over fewer than ten atoms.", "run_times": ["r²SCAN and HSE06 on the channel's crystal (8 atoms): 8 s on 16 vCPUs (Intel Xeon).", "melt, quench and vibrations of the glass with PET-MAD, 6 runs (108 atoms): 1,428 to 1,977 s each on 4 vCPUs (AMD EPYC).", "r²SCAN relaxation of the glass in the DFT code, 6 runs (108 atoms): 84 to 479 s each on 16 vCPUs (AMD EPYC, Intel Xeon).", "levels of the glass in the DFT code, once with HSE06 and twice with dielectric-dependent PBE0, 6 runs (108 atoms): 195 to 563 s each on 16 vCPUs (AMD EPYC, Intel Xeon).", "melt and quench of the insulator on the channel with PET-MAD, 10 runs (279 atoms): 1,160 to 1,906 s each on 16 vCPUs (AMD EPYC).", "r²SCAN relaxation of the stack in the DFT code, 10 runs (375 atoms): 198 to 315 s each on 16 vCPUs (AMD EPYC, Intel Xeon)."]}